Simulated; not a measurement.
{"formula": "Rb2CaGeI6", "space_group": "Fm-3m", "property": "electric field gradients and quadrupole couplings", "method": {"name": "r²SCAN+rVV10", "program": "dft", "known_error": "In our tests on 74 crystals, 83 quadrupole couplings of various elements lay typically 10% from the measured ones, and within 25% four times in five, though small ones can be far off."}, "notes": ["The gradients are for atoms at rest. Vzz is the tensor's principal value of largest size. A coupling is the size of eQVzz/h, for the isotope's tabulated quadrupole moment Q (Stone, IAEA, INDC(NDS)-0833, 2021).", "Spin–orbit coupling is left out, which can move the gradients at and beside I. In our tests it moved some heavy elements' by next to nothing, and Bi's in Bi₂Se₃ by over half.", "The remaining notes are on the crystal's structure and ground state.", "The gap of a halide in r²SCAN+rVV10 is typically 25 to 35% too narrow, by our tests.", "With spin–orbit coupling a gap in r²SCAN+rVV10 is usually too narrow, so it needn't be nearer the real one than the gap without."], "structure": {"cell": {"a": 11.983}, "sites": [["Rb", "8c", 0.25, 0.25, 0.25], ["Ca", "4a", 0, 0, 0], ["Ge", "4b", 0.5, 0.5, 0.5], ["I", "24e", 0.2545, 0, 0]], "relaxed_in": "r²SCAN+rVV10", "starting_structure": "a calculated one from the Alexandria database"}, "values": {"sites": {"Rb": {"Vzz_1e21_V_per_m2": 0.0}, "Ca": {"Vzz_1e21_V_per_m2": 0.0}, "Ge": {"Vzz_1e21_V_per_m2": 0.0}, "I": {"Vzz_1e21_V_per_m2": 28.5, "asymmetry": 0.0, "Vzz_axis": "along ⟨100⟩ (along its bonds to Ca and Ge)", "isotope": "127I", "quadrupole_coupling_size_MHz": 475, "highest_NQR_line_MHz": 142}}}, "ground_state": {"method": "r²SCAN+rVV10", "program": "dft", "energy_above_hull_meV_per_atom": 80, "magnetic_order": "none"}, "notes_on_the_results": {"notes": ["Among the atoms of I, Vzz lies along 3 different directions.", "By Löwdin's projections, I's p orbital along the axis of Vzz holds 1.64 electrons, and the two across it 1.91 each on average. These counts move charge from anions to cations, so they compare only between sites with like neighbours, and to about 0.03 electron. In our tests such counts followed large changes of a gradient, but not always those of about 10%."]}, "run_times": {"this_property": ["r²SCAN+rVV10 single point with electric field gradients (10 atoms, 5×5×5 k-mesh): 11 s on 4 vCPUs (AMD EPYC).", "r²SCAN+rVV10 single point (10 atoms, 5×5×5 k-mesh): 31 s on 4 vCPUs (Intel Xeon).", "Together these used 2.8 vCPU-minutes."]}}